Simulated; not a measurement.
{"formula": "Ca2CrAsO6", "space_group": "P2_1/m", "property": "band gap", "method": {"name": "HSE06, without phonons or spin–orbit coupling", "program": "dft", "known_error": "In our tests on 44 magnetic insulators of 3d metals, HSE06 missed the measured gap, mostly an edge of absorption, by 0.7 eV on average, and was usually too wide."}, "notes": ["Excitations within a partly filled d shell can absorb light far below this gap.", "Coordinates of k are in the reciprocal axes of the conventional cell.", "The remaining notes are on the crystal's structure and ground state.", "r²SCAN+U can choose the wrong magnetic order, or give one to a crystal that really has none."], "structure": {"cell": {"a": 5.267, "b": 7.567, "c": 5.312, "beta": 90.02}, "sites": [["Ca", "2e", 0.0127, 0.25, 0.4541], ["Ca", "2e", 0.5003, 0.25, 0.9637], ["Cr", "2a", 0, 0, 0], ["As", "2d", 0.5, 0, 0.5], ["O", "2e", 0.5788, 0.25, 0.5156], ["O", "2e", 0.9373, 0.25, 0.0132], ["O", "4f", 0.2233, 0.0368, 0.6945], ["O", "4f", 0.3082, 0.0366, 0.2222]], "relaxed_in": "r²SCAN+U (U = 1 eV on Cr)", "starting_structure": "a guess, made by putting other elements into a known structure and scaling its cell"}, "values": {"band_gap_eV": 3.02, "gap_type": "indirect", "valence_top_at": "zone-boundary point k = (0, 0.5, 0)", "conduction_bottom_at": "zone-boundary point k = (0.5, 0, −0.5)", "least_direct_gap_eV": 3.23, "least_direct_gap_at": "zone-boundary point k = (0.5, 0, −0.5)", "sizes_of_the_largest_moments_within_atomic_spheres_μB": {"Cr": 2.37}}, "ground_state": {"method": "r²SCAN+U", "program": "dft", "energy_above_hull_meV_per_atom": 108, "band_gap_eV": 1.71, "magnetic_order": "antiferromagnetic"}, "run_times": {"this_property": ["HSE06 single point (20 atoms, 32 k-points, spin-polarised): 43 s on 16 vCPUs (AMD EPYC)."]}}